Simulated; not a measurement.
{"material": "amorphous Al₂O₃", "defect": "Al vacancy", "method": "These results are calculated by density functional theory, in the hybrid HSE06 unless a key names another functional. The film is modelled by 6 periodic cells, with no surface, which were chosen from 8 for a low energy and a wide gap. First the learned potential PET-MAD-S 1.6 quenched them from the melt at about 60 K/ps, with springs to keep hot anions from pairing. r²SCAN then aged each by keeping whichever of over 100 local disturbances lowered it, and r²SCAN+rVV10 relaxed it to zero stress. Plain r²SCAN then relaxed its atoms once more. Each site is a random Al atom of a cell. The film only relaxes about the defect, and isn't melted or annealed with it. The search can move the defect by a bond or more, and to another place at each charge. Our plane-wave PAW DFT code relaxed each charge at fixed volume and spin, first in r²SCAN (500 eV) from distorted starts and from the neighbouring charges' structures, and then in HSE06 (450 eV) from the best of those, at the k-point (¼, ¼, ¼), with Γ too for the band edges. Spin–orbit coupling and zero-point motion are left out. Charged cells have Kumagai and Oba's correction, and vertical levels that of Gake et al., both in our own code, with the film's dielectric constants from perturbation theory in r²SCAN, at Γ in one to three of its cells.", "known_error": "In our tests, mostly on vacancies, H and main-group guests in oxides and nitrides, a site's thermodynamic level in HSE06 moved by 0.05 eV in VASP at the same structures (root mean square), by 0.2 in a cell four times as large, and by 0.2 with 60% more starts, which moved a mean of six sites by 0.1. Most hardly moved, and a few by 1 eV or more. Those starts moved HSE06's vertical levels by 0.4 eV, and formation energies in both HSE06 and r²SCAN by 0.2, apart from two sites in Si₃N₄. Where we compared them, HSE06's gaps of such cells lay from about 1.5 eV under measured ones (SiO₂ and AlN) to about 1 over (Nb₂O₅), so whether a level near an edge is in a real film's gap isn't settled.", "check_against_measurements": "In HSE06, eleven vertical levels in amorphous oxides were 0.9 eV from measured absorption, photoemission and detrapping energies (root mean square), which misses our bar of 0.6, though an absorption also has the attraction that these leave out. The error in a change was 1.2 eV, against 2.1 for predicting none. HSE06's thermodynamic levels in two silicate glasses failed against redox potentials in melts: under 80% of pairs were in order, and changes were worse than predicting none. A melt compensates each charge and these cells don't, and the errors follow the defect's charge, by about 1 eV for each unit.", "definitions": "A level is the Fermi level at which two relaxed charges are equal in energy, whatever barrier lies between them. A vertical level keeps the atoms of its first charge, and has no attraction between electron and hole. Each method's edges are its own highest filled and lowest empty levels of the same cell with nothing added. They can be tail states, and they and the film's own traps can lie on the miscoordinated atoms that a fast quench leaves. U is the level at which a charge gains an electron less that at which it loses one. It is given only at sites where every carrier is on or beside the defect, so its mean needn't be the difference of the mean levels. A carrier counts as spread if under about half of it lies in a sphere of 15 atoms' volume. So small a cell can't hold a shallow, hydrogen-like state. A state with no unpaired electron is spin-restricted. Each method has its own state of each charge, which is the lowest that it found, except that one with a spread carrier has to be 0.7 eV lower to count, and one with a carrier trapped elsewhere 0.5 eV. Charges that weren't tried can be lower, as the film itself can trap further carriers. A bond is any contact within 0.45 Å of the covalent radii's sum that no third atom bridges at over 80°. Formation energies have the Fermi level at the method's own valence edge, and exchange atoms with fcc Al. They leave out what the glass itself gained, where undoing the defect shows a gain. An atom's spin or share is that in its Voronoi cell.", "charges_tried": ["−1", "−2", "−3"], "site": "3 of 6", "place_angstrom": [1.54, 1.74, 7.71], "bonds_of_the_Al_that_was_there_in_r2scan": "O at 1.77, O at 1.78, O at 1.79, O at 1.80 Å", "the_host_cells_atoms_by_number_of_bonds_in_r2scan": {"Al": {"4": 24, "5": 19, "6": 1}, "O": {"2": 4, "3": 59, "4": 3}}, "structure_before_relaxing_made_from_the_r2scan_host": {"lattice_angstrom": [[10.36, -0.039, 0.271], [-0.034, 10.699, -0.003], [0.277, 0.0, 10.578]], "positions_angstrom": {"Al1": [6.64, 3.49, 2.89], "Al2": [4.87, 0.6, 7.61], "Al3": [2.27, 4.06, 1.76], "Al4": [3.29, 3.56, 9.6], "Al5": [0.26, 8.84, 6.88], "Al6": [3.86, 2.22, 3.16], "Al7": [3.17, 7.87, 3.93], "Al8": [5.97, -0.2, 2.23], "Al9": [10.06, 8.43, 10.14], "Al10": [8.07, 2.17, 9.55], "Al11": [4.71, -0.04, 4.65], "Al12": [8.14, 10.13, 8.16], "Al13": [0.46, 6.26, 5.13], "Al14": [3.46, 5.35, 4.43], "Al15": [5.37, 5.02, 0.51], "Al16": [1.55, 4.8, 7.58], "Al17": [7.13, 4.72, 5.48], "Al18": [10.1, 0.79, 10.67], "Al19": [1.89, 7.46, 0.78], "Al20": [8.29, 7.27, 4.02], "Al21": [7.85, 9.95, 4.78], "Al22": [5.95, 6.98, 3.01], "Al23": [2.87, 0.37, 9.79], "Al24": [0.23, 5.87, 2.11], "Al25": [4.91, 2.13, 0.48], "Al26": [2.73, 7.64, 8.69], "Al27": [7.89, 6.03, 0.9], "Al28": [6.01, 8.45, 6.64], "Al29": [8.56, 1.35, 2.71], "Al30": [9.77, 3.57, 4.16], "Al31": [2.48, 9.98, 6.29], "Al32": [5.62, 10.11, 9.77], "Al33": [0.95, 1.42, 2.79], "Al34": [4.57, 7.96, 0.97], "Al35": [2.71, 10.08, 2.18], "Al36": [9.54, 3.67, 7.27], "Al37": [4.51, 5.61, 7.4], "Al38": [10.14, 9.27, 2.44], "Al39": [4.81, 3.06, 5.75], "Al40": [7.15, 7.49, 9.43], "Al41": [9.93, 0.85, 5.75], "Al42": [10.46, 4.06, 10.46], "Al43": [6.22, 3.58, 8.28], "O44": [9.73, 6.1, 3.99], "O45": [8.01, 3.18, 8.09], "O46": [0.76, 10.31, 5.93], "O47": [9.71, 9.16, 8.56], "O48": [5.12, 10.07, 6.33], "O49": [7.03, 6.0, 4.34], "O50": [5.39, 2.39, 2.24], "O51": [5.5, 8.72, 2.36], "O52": [8.98, 8.91, 3.73], "O53": [2.1, 6.56, 4.51], "O54": [1.24, 0.91, 9.28], "O55": [1.8, 3.81, 10.6], "O56": [6.08, 3.57, 4.6], "O57": [1.96, 5.85, 1.54], "O58": [8.75, 4.0, 5.64], "O59": [3.99, 3.88, 0.65], "O60": [2.33, 10.07, 0.54], "O61": [8.89, 0.64, 4.27], "O62": [9.52, 5.29, 1.0], "O63": [4.83, 7.33, 7.3], "O64": [8.72, 0.54, 9.47], "O65": [9.81, 9.76, 0.74], "O66": [3.24, 9.4, 4.8], "O67": [7.5, 0.5, 1.72], "O68": [6.82, 5.84, 10.0], "O69": [4.52, 6.76, 4.11], "O70": [0.61, 4.18, 2.72], "O71": [6.48, 0.24, 8.48], "O72": [6.27, 4.9, 6.99], "O73": [6.35, -0.06, 4.04], "O74": [3.4, 4.04, 3.31], "O75": [10.36, 2.04, 7.15], "O76": [5.26, 6.37, 12.15], "O77": [8.5, 10.51, 6.46], "O78": [2.94, 0.8, 7.09], "O79": [3.82, 1.87, 9.85], "O80": [7.62, 7.09, 2.31], "O81": [2.41, 2.12, 2.14], "O82": [4.13, 1.72, 4.85], "O83": [1.13, 10.33, 2.92], "O84": [2.72, 6.01, 7.96], "O85": [10.08, 7.45, 6.29], "O86": [6.79, 4.61, 1.56], "O87": [3.88, 4.59, 5.97], "O88": [6.04, 8.53, 10.32], "O89": [5.19, 0.34, 0.63], "O90": [4.09, 0.24, 2.92], "O91": [7.08, 8.35, 5.21], "O92": [0.41, 2.14, 4.32], "O93": [2.04, 8.68, 7.39], "O94": [2.98, 8.29, 2.2], "O95": [10.09, 1.34, 1.84], "O96": [8.33, 3.04, 3.17], "O97": [6.45, 2.78, 9.97], "O98": [4.09, 10.17, 8.88], "O99": [7.21, 8.49, 7.98], "O100": [10.36, 4.52, 8.72], "O101": [8.67, 7.4, 10.3], "O102": [3.35, 7.56, -0.3], "O103": [0.7, 4.76, 6.04], "O104": [5.34, 2.32, 7.24], "O105": [2.33, 3.29, 8.04], "O106": [1.25, 7.65, 9.76], "O107": [4.68, 4.48, 8.83], "O108": [9.48, 2.62, 10.47], "O109": [10.73, 7.66, 2.03]}}, "gap_in_hse06_ev": 5.53, "gap_in_r2scan_ev": 4.41, "levels": [{"charges": "−1/−2", "above_valence_edge_in_hse06_ev": 1.92, "below_conduction_edge_in_hse06_ev": 3.61, "above_valence_edge_in_r2scan_ev": 0.91}, {"charges": "−2/−3", "above_valence_edge_in_hse06_ev": 1.76, "below_conduction_edge_in_hse06_ev": 3.77, "above_valence_edge_in_r2scan_ev": 1.07}, {"charges": "−1/−3", "above_valence_edge_in_hse06_ev": 1.84, "below_conduction_edge_in_hse06_ev": 3.69, "above_valence_edge_in_r2scan_ev": 0.99}], "vertical_levels": [{"from_charge": "−2", "to_charge": "−3", "above_valence_edge_in_hse06_ev": 3.38, "below_conduction_edge_in_hse06_ev": 2.14}, {"from_charge": "−3", "to_charge": "−2", "above_valence_edge_in_hse06_ev": 0.68, "below_conduction_edge_in_hse06_ev": 4.85}], "u_by_charge_in_hse06_ev": {"−2": -0.16}, "states_in_hse06": [{"charge": "−1", "unpaired_electrons": 0, "carriers": "on or beside the defect", "lowest_of_the_charges_tried_at_fermi_levels": "below 1.84 eV", "formation_energy_in_r2scan_ev": 12.0, "correction_included_in_hse06_ev": 0.47, "new_bonds_between_anions": ["O54–O78 at 1.48 Å"], "other_minima": [{"uncorrected_energy_over_this_in_hse06_ev": 0.87, "unpaired_electrons": 2}, {"uncorrected_energy_over_this_in_hse06_ev": 2.4, "unpaired_electrons": 0}], "unpaired_electrons_tried_in_either_method": [0, 2], "starts": {"HSE06": 3, "r²SCAN": 30}, "largest_force_ev_per_angstrom": 0.019, "relaxed_positions_of_atoms_that_moved_over_0.15_angstrom": {"Al1": [6.56, 3.69, 2.96], "Al2": [5.5, 0.73, 7.48], "Al5": [0.12, 8.97, 6.69], "Al10": [8.09, 1.99, 8.98], "Al12": [8.31, 10.04, 8.08], "Al15": [5.26, 5.09, 0.34], "Al16": [1.67, 4.6, 7.56], "Al18": [9.22, 0.62, 11.23], "Al21": [7.89, 9.79, 4.83], "Al22": [5.92, 6.95, 2.86], "Al23": [3.5, 0.31, 9.61], "Al24": [0.21, 5.74, 2.02], "Al25": [5.05, 2.2, 0.52], "Al26": [2.58, 7.59, 8.65], "Al29": [8.42, 1.43, 3.08], "Al32": [6.32, 10.26, 9.98], "Al35": [2.71, 10.21, 2.03], "Al42": [10.42, 3.71, 10.41], "Al43": [6.26, 3.78, 8.36], "O45": [8.01, 3.58, 8.19], "O46": [0.9, 10.41, 5.85], "O47": [9.87, 9.3, 8.6], "O48": [5.51, 10.1, 6.29], "O49": [7.0, 5.86, 4.18], "O54": [2.52, 0.32, 8.12], "O55": [1.75, 3.59, 10.66], "O58": [8.72, 4.14, 5.69], "O60": [2.53, 10.17, 0.34], "O61": [8.71, 0.67, 4.58], "O62": [9.47, 5.06, 0.92], "O64": [8.09, 0.0, 9.87], "O66": [3.37, 9.37, 4.94], "O67": [7.6, 0.48, 1.88], "O71": [7.26, 0.78, 7.85], "O72": [6.19, 5.05, 7.02], "O75": [9.69, 1.91, 7.28], "O76": [5.2, 6.44, 12.0], "O77": [8.89, 9.93, 6.41], "O78": [3.46, 0.69, 7.04], "O79": [3.94, 1.9, 10.02], "O89": [5.36, 0.39, 0.74], "O91": [7.12, 8.17, 5.21], "O93": [1.96, 8.56, 7.3], "O95": [9.86, 1.4, 2.06], "O96": [8.23, 3.15, 3.29], "O97": [6.53, 2.64, 9.86], "O98": [4.99, 10.48, 8.88], "O100": [10.49, 4.31, 8.72], "O104": [5.44, 2.51, 7.27], "O105": [2.68, 3.33, 8.03], "O107": [4.79, 4.67, 9.06], "O108": [9.4, 2.18, 10.26]}}, {"charge": "−2", "unpaired_electrons": 1, "carriers": "on or beside the defect", "formation_energy_in_r2scan_ev": 12.91, "correction_included_in_hse06_ev": 0.98, "atoms_with_most_spin": [{"atom": "O54", "spin": 0.76, "from_where_the_vacancy_was_made_angstrom": 1.8, "bonds": "Al at 1.79, Al at 1.81 Å"}, {"atom": "O93", "spin": 0.17, "from_where_the_vacancy_was_made_angstrom": 3.6, "bonds": "Al at 1.76, Al at 1.76, Al at 2.00 Å"}], "unpaired_electrons_tried_in_either_method": [1], "starts": {"HSE06": 3, "r²SCAN": 13}, "largest_force_ev_per_angstrom": 0.024, "relaxed_positions_of_atoms_that_moved_over_0.15_angstrom": {"Al1": [6.62, 3.9, 3.02], "Al2": [5.66, 0.56, 7.33], "Al5": [0.31, 9.1, 6.74], "Al6": [3.88, 2.35, 3.07], "Al7": [3.16, 7.77, 3.8], "Al8": [5.86, -0.09, 2.29], "Al10": [8.22, 2.11, 8.89], "Al11": [4.42, 0.09, 4.62], "Al12": [8.41, 9.88, 8.15], "Al15": [5.21, 5.19, 0.28], "Al16": [1.67, 4.58, 7.58], "Al18": [9.19, 0.52, 11.29], "Al19": [1.8, 7.31, 0.73], "Al20": [8.2, 7.14, 3.91], "Al21": [7.65, 9.81, 4.99], "Al22": [5.75, 7.2, 2.57], "Al23": [3.69, 0.26, 9.83], "Al24": [0.12, 5.76, 2.08], "Al25": [5.16, 2.32, 0.5], "Al26": [2.47, 7.57, 8.64], "Al28": [6.3, 8.21, 6.69], "Al29": [8.37, 1.39, 3.17], "Al31": [2.51, 10.52, 6.99], "Al32": [6.43, 10.36, 9.86], "Al34": [4.33, 8.31, 0.62], "Al35": [2.88, 9.93, 2.37], "Al38": [10.16, 9.15, 2.54], "Al41": [9.88, 0.88, 5.96], "Al42": [10.38, 3.69, 10.45], "Al43": [6.26, 3.8, 8.32], "O45": [8.03, 3.7, 8.15], "O46": [1.04, 10.67, 6.07], "O47": [10.01, 9.28, 8.64], "O48": [6.42, 9.95, 6.42], "O49": [7.15, 5.56, 4.06], "O50": [5.49, 2.58, 2.29], "O51": [5.28, 8.89, 2.15], "O54": [2.29, 0.33, 8.69], "O55": [1.71, 3.56, 10.63], "O57": [1.8, 5.71, 1.4], "O60": [3.2, 9.89, 0.58], "O61": [8.47, 0.74, 4.76], "O62": [9.39, 5.02, 0.97], "O64": [8.24, -0.45, 10.04], "O65": [9.92, 9.76, 0.89], "O66": [3.27, 9.41, 4.26], "O67": [7.59, 0.41, 1.99], "O69": [4.59, 6.73, 3.88], "O71": [7.32, 0.68, 8.26], "O72": [6.21, 5.04, 6.97], "O73": [6.12, -0.18, 4.07], "O75": [9.59, 1.94, 7.36], "O76": [5.12, 6.64, 11.76], "O77": [9.06, 9.93, 6.48], "O78": [4.12, 0.15, 6.41], "O79": [3.94, 1.91, 10.13], "O80": [7.49, 7.12, 2.23], "O81": [2.3, 2.19, 2.22], "O82": [3.92, 1.91, 4.77], "O83": [1.17, 10.32, 2.77], "O85": [10.51, 7.51, 6.36], "O86": [6.58, 4.76, 1.48], "O88": [6.04, 8.65, 10.18], "O89": [5.55, 0.55, 0.62], "O90": [4.11, 0.49, 2.79], "O91": [7.19, 7.96, 5.17], "O92": [0.23, 2.06, 4.37], "O93": [2.15, 8.87, 7.5], "O94": [2.75, 8.12, 2.11], "O95": [9.82, 1.34, 2.13], "O96": [8.23, 3.12, 3.25], "O97": [6.57, 2.79, 9.82], "O98": [4.99, 10.52, 8.8], "O99": [7.5, 8.29, 8.02], "O100": [10.5, 4.28, 8.76], "O102": [3.19, 7.52, -0.5], "O104": [5.53, 2.39, 7.22], "O105": [2.66, 3.26, 8.02], "O106": [1.11, 7.56, 9.79], "O107": [4.75, 4.67, 8.96], "O108": [9.36, 2.12, 10.29], "O109": [10.59, 7.53, 2.0]}}, {"charge": "−3", "unpaired_electrons": 0, "lowest_of_the_charges_tried_at_fermi_levels": "above 1.84 eV", "formation_energy_in_r2scan_ev": 13.97, "correction_included_in_hse06_ev": 2.15, "unpaired_electrons_tried_in_either_method": [0], "starts": {"HSE06": 2, "r²SCAN": 10}, "largest_force_ev_per_angstrom": 0.013, "relaxed_positions_of_atoms_that_moved_over_0.15_angstrom": {"Al1": [6.61, 3.91, 3.04], "Al2": [5.6, 0.54, 7.35], "Al4": [3.27, 3.42, 9.68], "Al5": [0.32, 9.04, 6.69], "Al7": [3.13, 7.77, 3.77], "Al8": [5.88, -0.1, 2.32], "Al10": [8.23, 2.09, 8.87], "Al11": [4.39, 0.08, 4.66], "Al12": [8.4, 9.86, 8.13], "Al15": [5.2, 5.2, 0.26], "Al16": [1.68, 4.59, 7.6], "Al18": [9.19, 0.51, 11.29], "Al19": [1.8, 7.31, 0.7], "Al20": [8.19, 7.14, 3.92], "Al21": [7.64, 9.82, 5.01], "Al22": [5.73, 7.2, 2.55], "Al23": [3.57, 0.28, 9.78], "Al24": [0.13, 5.75, 2.05], "Al25": [5.18, 2.29, 0.52], "Al26": [2.44, 7.6, 8.58], "Al28": [6.3, 8.2, 6.69], "Al29": [8.4, 1.4, 3.18], "Al31": [2.44, 10.46, 7.13], "Al32": [6.43, 10.38, 9.87], "Al34": [4.33, 8.35, 0.59], "Al35": [2.89, 9.94, 2.36], "Al38": [10.16, 9.14, 2.54], "Al41": [9.89, 0.85, 5.96], "Al42": [10.37, 3.67, 10.45], "Al43": [6.26, 3.78, 8.34], "O45": [8.03, 3.69, 8.15], "O46": [1.02, 10.64, 6.07], "O47": [10.0, 9.23, 8.6], "O48": [6.39, 9.95, 6.45], "O49": [7.14, 5.55, 4.08], "O50": [5.49, 2.6, 2.3], "O51": [5.28, 8.89, 2.15], "O54": [2.25, 0.27, 8.74], "O55": [1.7, 3.53, 10.64], "O56": [6.01, 3.48, 4.73], "O57": [1.8, 5.71, 1.38], "O59": [3.91, 4.01, 0.66], "O60": [3.25, 9.93, 0.6], "O61": [8.47, 0.74, 4.76], "O62": [9.38, 5.01, 0.97], "O64": [8.25, -0.46, 10.04], "O65": [9.93, 9.75, 0.89], "O66": [3.27, 9.4, 4.22], "O67": [7.62, 0.37, 2.03], "O69": [4.57, 6.73, 3.85], "O71": [7.31, 0.67, 8.26], "O73": [6.11, -0.19, 4.11], "O75": [9.59, 1.94, 7.36], "O76": [5.1, 6.67, 11.72], "O77": [9.03, 9.92, 6.46], "O78": [4.06, 0.1, 6.43], "O79": [3.97, 1.9, 10.19], "O80": [7.48, 7.11, 2.24], "O81": [2.31, 2.19, 2.24], "O82": [3.91, 1.91, 4.79], "O83": [1.17, 10.32, 2.76], "O85": [10.32, 7.47, 6.28], "O86": [6.56, 4.77, 1.5], "O88": [6.06, 8.66, 10.18], "O89": [5.63, 0.57, 0.67], "O90": [4.12, 0.5, 2.81], "O91": [7.17, 7.96, 5.17], "O92": [0.22, 2.06, 4.36], "O94": [2.73, 8.12, 2.09], "O95": [9.83, 1.36, 2.12], "O96": [8.23, 3.13, 3.25], "O97": [6.58, 2.79, 9.83], "O98": [4.98, 10.55, 8.85], "O99": [7.5, 8.27, 8.02], "O100": [10.5, 4.27, 8.77], "O102": [3.17, 7.58, -0.54], "O104": [5.52, 2.38, 7.23], "O105": [2.71, 3.31, 8.03], "O106": [1.1, 7.56, 9.76], "O107": [4.78, 4.69, 8.99], "O108": [9.35, 2.11, 10.29], "O109": [10.59, 7.52, 1.99]}}]}